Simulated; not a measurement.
{"formula": "Sc2Cr3Si4", "space_group": "P2_1/c", "property": "electric field gradients and quadrupole couplings", "method": {"name": "r²SCAN", "program": "dft", "known_error": "In our tests on 74 crystals, none a known magnet or with a U, 83 quadrupole couplings lay typically 10% from the measured ones, but small ones can be far off, and in four salts with nearly degenerate d orbitals Fe's Mössbauer splittings were mostly 1.6 to 3 times too large."}, "notes": ["The gradients are for atoms at rest. Vzz is the tensor's principal value of largest size. A coupling is the size of eQVzz/h, for the isotope's tabulated quadrupole moment Q (Stone, IAEA, INDC(NDS)-0833, 2021). A site's number counts its element's sites in the structure's order.", "The gradients are those of the magnetic state, whose order, uneven filling of the orbitals or slight distortion can give a site a gradient or an asymmetry that the structure's symmetry forbids. Where it makes a site's atoms differ, the largest is given. An NQR line leaves out the hyperfine field of that order, which would split it.", "The remaining notes are on the crystal's structure and ground state.", "A non-collinear magnetic order, of which none was calculated, may be lower.", "r²SCAN can give a metal moments that are too large, or that the real one lacks, and can choose the wrong order."], "caution": "Some of these results are doubtful; see the notes after them.", "values": {"sites": {"Sc": {"Vzz_1e21_V_per_m2": 1.23, "asymmetry": 0.71, "Vzz_axis": "at 36° to its shortest bond (to Si)", "isotope": "45Sc", "quadrupole_coupling_size_MHz": 6.55, "highest_NQR_line_MHz": 1.33}, "Cr1": {"Vzz_1e21_V_per_m2": 1.15, "asymmetry": 0.7, "isotope": "53Cr", "quadrupole_coupling_size_MHz": 4.19, "highest_NQR_line_MHz": 2.26}, "Cr2": {"Vzz_1e21_V_per_m2": 3.07, "asymmetry": 0.67, "isotope": "53Cr", "quadrupole_coupling_size_MHz": 11.1, "highest_NQR_line_MHz": 5.98}, "Si1": {"Vzz_1e21_V_per_m2": 1.63, "asymmetry": 0.69}, "Si2": {"Vzz_1e21_V_per_m2": -1.73, "asymmetry": 0.92}}}, "structure": {"cell": {"a": 6.501, "b": 6.499, "c": 6.387, "beta": 109.63}, "sites": [["Sc", "4e", 0.3121, 0.1687, 0.4422], ["Cr", "2a", 0, 0, 0], ["Cr", "4e", 0.2521, 0.6652, 0.2497], ["Si", "4e", 0.0029, 0.6337, 0.8695], ["Si", "4e", 0.4085, 0.5444, 0.6312]], "relaxed_in": "r²SCAN", "starting_structure": "a calculated one from the Alexandria database"}, "ground_state": {"method": "r²SCAN", "program": "dft", "energy_above_hull_meV_per_atom": 0, "magnetic_order": "ferromagnetic"}, "notes_on_the_results": {"notes": ["At Cr1, Cr2, Si1 and Si2, a coarser mesh of k-points may change the gradient by up to a quarter, or by 0.04 × 10²¹ V/m² where it is small.", "Where the asymmetry is near 1, Vzz's sign and axis say little."]}, "run_times": {"this_property": ["r²SCAN single point with electric field gradients, 2 runs (18 atoms, spin-polarised): 2.1 min (352 k-points) and 4.0 min (720 k-points) on 16 vCPUs (Intel Xeon)."]}}